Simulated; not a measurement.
{"title": "Selective deposition: MoO₂Cl₂ [dichlorodioxomolybdenum] on a layer of the inhibitor SiMe₃(NMe₂) [(dimethylamino)trimethylsilane] on amorphous Ta₂O₅ with 4.7 OH per nm²", "layer": {"each_molecule_binds_by": "SiMe₃(NMe₂) + H* → SiC₃H₉* + C₂H₇N", "molecules_in_the_full_cell": 5, "molecules_per_nm2": 3.9, "note": "The layer is taken as given here, whether or not it would form and last at a process's temperature."}, "notation": "A star marks what is bound to the surface, and an inhibitor's group is written as its formula in square brackets.", "series": [{"series": "Selective deposition: MoO₂Cl₂ [dichlorodioxomolybdenum] on a layer of SiMe₃(NMe₂) [(dimethylamino)trimethylsilane] on each surface", "what_changes": "the surface"}, {"series": "Selective deposition: each precursor on a layer of SiMe₃(NMe₂) [(dimethylamino)trimethylsilane] on amorphous Ta₂O₅ with 4.7 OH per nm²", "what_changes": "the precursor"}, {"series": "Selective deposition: MoO₂Cl₂ [dichlorodioxomolybdenum] on a layer of each inhibitor on amorphous Ta₂O₅ with 4.7 OH per nm²", "what_changes": "the inhibitor"}], "method": {"slab": "The slab was cut from a glass that the learned potential PET-MAD-S 1.6 quenched from the melt, and that r²SCAN+rVV10 relaxed to zero stress. Its lower part is held, and carries three split water molecules. That potential placed the water, and annealed the slab, and r²SCAN+rVV10 then chose among several forms. Learned potentials proposed the layer's packing. For this record DFT relaxed all but the 49 held atoms of the slab's 162 (Ta₂₄Si₅C₁₅H₅₂O₆₆), in a periodic cell of 11.13 by 11.42 Å at 92° (1.27 nm²) that is 30 Å high. Those atoms and that height are the full layer's.", "dft": "Plane-wave PAW DFT, with a cutoff of 540 eV (around which the plane waves fade out), the Γ point alone, Gaussian smearing of 0.01 eV and a dipole correction. Each gas is one molecule in a box, at the same cutoff. Structures were converged on r²SCAN+rVV10's own forces, to 0.05 eV/Å, or at worst 0.1, unless a doubt says otherwise, by our optimiser, in which a learned potential only chooses the next point. Each energy is then a single point with a search for lower electronic states, magnetic ones included. The values in HSE06-D3(BJ), optB88-vdW, rev-vdW-DF2 and ωB97M-V are such single points on r²SCAN+rVV10's structures, and not those methods' own minima or saddles.", "search": "The structures were proposed by the potential PET-MAD (PET-MAD-S 1.6, learned from r²SCAN without spin), with D3(BJ) added. For binding, the whole precursor was dropped on the layer from up to 32 starts, and the lowest were briefly annealed with the layer. A reaction's own start counts as bound too, unless the potential's way in to it has a hump that would hinder it. A lower start behind such a hump is noted, or listed as a reaction if it binds by over 1.8 eV. Each search's energies count from the lowest, in DFT, of a few forms of the layer alone, among them any lower one that it had itself made. These reactions were searched, unless a note says otherwise: the sort that is fastest on the clean face and up to two others, at the roomiest places that the layer leaves, and the likeliest of a few sorts of attack on the inhibitor. For each, the precursor was lowered into the layer from up to 32 starts, held with its bonds half made, and annealed. The lowest structures were climbed to saddles, or scanned along those bonds. Where the top was low, the precursor was also drawn back out by stages, to look for a higher point on its way in. DFT then converged the best path's top and its products, but didn't follow the path between them. A saddle has a negative curvature in DFT along the reacting bonds, and may have soft unstable motions besides. Where none was reached, the top is a structure that springs held, without the springs' energy, which can lie above or below the true saddle. Where the way in has a top too, the values are for the one whose free energy at 500 K is estimated to be higher, and each rate takes whichever is higher by its own method and temperature. A second learned potential also annealed some of the best structures, and its structure is used where DFT found that clearly lower. A lower pose or path, or another reaction altogether, may exist.", "states": "All of these are r²SCAN+rVV10's, unless a key names another method. An atom's number is its place in the cell, and a bonded neighbour is any atom within about 1.3 times the sum of the covalent radii, which at a saddle can be a mere contact. Energies count from the surface before the step, with any arriving gas far away. A slab's gap and edges are those of the whole thin slab at its k-points, surface states and underside included, so they aren't the material's own. The dipole is the whole cell's, and is positive where its positive end is on top. The room above a site is the mean distance to the inhibitors' nearest heavy atom from points 1.5, 3 and 4.5 Å above it, each counted up to 6 Å. Positions are those of the precursor and the atoms that hold it, with the vacuum along +z.", "rates": "Rates are by transition-state theory, from each named method's energies on r²SCAN+rVV10's structures, with a value for each temperature. The spread is the range of the methods' logarithms. rev-vdW-DF2 and optB88-vdW are close kin, so their agreement shows little. Gases are ideal, with their translation, rigid rotation, symmetry number and spin. Calculated vibrations are r²SCAN+rVV10's harmonic ones, of the whole molecule and of the surface's light atoms that it engages. A small imaginary one counts as real, and any under 50 cm⁻¹ is raised to that. Estimated vibrations come from a rule of ours, which turns a gas's rigid motions into soft vibrations and is fitted to calculated ones, so their prefactors are only typical ones. On 919 calculated states, most of them outside that fit, it misses the free energy's thermal part by 12% on average (about 13-fold in a rate at 280 °C), and by far more with bulky ligands, so it's shifted to match a like calculated state where there is one. Every site is taken to cover 0.2 nm², to match the calculated one, to ignore its neighbours and to trap each molecule that strikes it while it's empty. Desorption follows from that by detailed balance. “At once” marks a constant over kT/h, about 10¹³ s⁻¹, where this theory fails and no spread is given. A reaction's rate is how fast an unreacted site is converted for good, if that were its only reaction. A product can fall back until its by-product leaves, or until a further step uses it up, which is assumed to take a second. Only the time that a site spends unreacted is counted, so a rate can exceed that step's. The rate includes the wait for a molecule, so it can't exceed the collisions, and methods that all reach that limit may still differ on the barrier. Tunnelling, other conformers and a weakly bound molecule's free gliding are left out, so the spread isn't the whole error. These are single steps on an ideal face, and not rates of growth."}, "known_errors": ["This method's transition states missed our check against measurements: r²SCAN+rVV10 put 18 of 19, mostly of small molecules on silicon and metals, lower against the gas than experiments do, and was off by 0.38 eV on average (76% of their mean size, or 3.7 decades in a rate at 250 °C), and rev-vdW-DF2 by 0.30 eV (59%). A second check judged r²SCAN+rVV10's mean errors by pass marks that we fixed beforehand. Its measurements are mostly of small molecules, and its desorptions mostly of weakly bound ones, near 200 K. The 55 free-energy barriers to desorption from metals were 22% off, mostly too high, which passes, but is no better than guessing one value for all (rev-vdW-DF2 was 30% off, mostly too low, and misses). Without Au and Ag r²SCAN+rVV10's error is 32%, which would miss. The 31 on bare oxides and graphite were 18% off, which passes (rev-vdW-DF2 was 29% off, and misses). The 20 prefactors of desorption were 1.5 decades off, mostly too high, which only just passes, but is no better than guessing one value for all. The 16 free-energy barriers to a first reaction on metals were 26% off, mostly too low, which misses (rev-vdW-DF2 was 26% off, mostly too low, and misses). The 14 free-energy barriers to a layer's decomposition on metals were 51% off, mostly too high, which misses, and is no better than guessing one value for all (rev-vdW-DF2 was 50% off, and misses). The worst was four times too high, in a perfect layer that left its fragments no free site, and 3 more layers gave no value. The 10 chances that a precursor reacts at a collision were 4.2 decades off, too high in 8, which misses, and is no better than guessing one value for all (rev-vdW-DF2 was 4.0 decades off, too high in 8, and misses). About half of those references are our estimates from the dose that saturates a face, whereas the calculation is for its best site. The 12 chances that H₂ or CH₄ reacts at a collision with a metal were 1.6 decades off, too high in 12, which passes (rev-vdW-DF2 was 1.0 decades off, too high in 10, and passes). The 43 full layers' densities were 27% off, which misses. On metals the outcome was right for 42 of 43 molecules that react on heating, and 18 of 27 that leave whole, which misses. Another 5 of its slowest cases hadn't ended. No rate was checked for a precursor of Mo, Ru or Hf, on a native oxide, or for any precursor on a layer.", "The layer is one packing in a small periodic cell, on an ideal slab, and a missing molecule repeats in every cell. A real layer has a range of gaps, and boundaries and dirt, and can spread aside to make room. A co-reactant can also change it, as by hydrolysing a silane's remaining ligands. So these numbers don't say whether a real film grows. No barrier in a layer has been checked against a measurement.", "Forty cases on layers were searched again, from another seed and with twice the effort. In r²SCAN+rVV10, 76 bound states moved by 0.06 eV on average (5% of the binding), and three were lower by 0.2 to 0.9 eV. 126 reactions' tops moved by 0.15 eV (13% of their mean distance from the gas's level): 12 were lower by 0.2 to 1.3 eV, and 14 higher by 0.2 to 1.0. So the fastest rate at 250 °C moved over a hundredfold on 17 of 75 faces. Both searches share their potentials and their rules for sites, and can miss the same path.", "Outside the rates, energies are electronic ones, extrapolated to no smearing, with no zero-point, thermal or entropy terms and no spin–orbit coupling. They hold for this slab and coverage, and the slab's size wasn't varied for this case.", "These are calculated steps on ideal slabs, and no forecast of whether or where a film grows, even where the methods agree. A rule that we built on such steps called 22 of 50 published cases of selective deposition rightly (44%), where always saying “no selectivity” gets 25.", "The Ta₂O₅ slab isn't in its lowest form. The values here count from the slab as it was prepared, unless they say otherwise."], "doubts": ["This is one patch of 1.3 nm² of one glass, whose sites differ from each other and from other patches'."], "on_the_full_layer": {"doubts": ["Some of these results are doubtful; see the notes after them."], "the_layer_alone": {"room_above_the_roomiest_site_Å": 2.4, "gap_eV": {"r²SCAN+rVV10": 3.76, "HSE06-D3(BJ)": 4.77}, "band_edges_from_the_vacuum_eV": {"r²SCAN+rVV10": {"highest_filled": -6.34, "lowest_empty": -2.58}, "HSE06-D3(BJ)": {"highest_filled": -7.01, "lowest_empty": -2.24}}, "dipole_e_Å": 0.6}, "binding": {"value": {"quantity": "adsorption energy of the whole precursor, which is negative where it binds", "eV": {"r²SCAN+rVV10": -0.4, "HSE06-D3(BJ)": -0.55, "optB88-vdW": -0.53, "rev-vdW-DF2": -0.35, "ωB97M-V": -0.44}, "agreement": "The slab's 5 methods with dispersion agree on the sign, and span 0.20 eV, or 50% of r²SCAN+rVV10's value."}, "held_by": "no bond or hydrogen bond, going by distances", "shortest_distances_Å": {"its O to an inhibitor's H": 2.44}, "height_of_its_Mo_above_the_undisturbed_layer's_highest_heavy_atom_Å": 0.6, "bader_charge_of_the_bound_molecule_e": -0.01}, "reactions": [{"sort": "exchange of its Cl with the face's O–H", "equation": "O–H* + MoO₂Cl₂ → O–MoO₂Cl* + HCl"}, {"sort": "addition of the face's O–H to its oxo ligand", "equation": "O–H* + MoO₂Cl₂ → O–MoOCl₂(OH)*", "outcome": "Its products didn't keep their bonds as DFT relaxed them."}, {"sort": "an attack across the Si–O bond that anchors the inhibitor", "equation": "O–[C₃H₉Si]* + MoO₂Cl₂ → O–MoOCl₂(O[C₃H₉Si])*", "outcome": "DFT converged a saddle, which in the learned potential leads from the whole precursor to the products. On the way in between the inhibitors, the potential found no hump that lay above both its own top of the reaction and a level 1.1 eV under the gas.", "values": [{"quantity": "energy of the saddle, from the layer and the gas apart", "eV": {"r²SCAN+rVV10": 1.87, "HSE06-D3(BJ)": 1.78, "optB88-vdW": 1.89, "rev-vdW-DF2": 2.08, "ωB97M-V": 1.85}, "agreement": "The slab's 5 methods with dispersion agree on the sign, and span 0.30 eV, or 16% of r²SCAN+rVV10's value."}, {"quantity": "barrier, from the bound precursor to the saddle", "eV": {"r²SCAN+rVV10": 2.27, "HSE06-D3(BJ)": 2.32, "optB88-vdW": 2.42, "rev-vdW-DF2": 2.43, "ωB97M-V": 2.29}, "agreement": "The slab's 5 methods with dispersion span 0.16 eV, or 7% of r²SCAN+rVV10's value."}, {"quantity": "reaction energy with all the products on the surface, from the layer and the gas apart", "eV": {"r²SCAN+rVV10": 0.31, "HSE06-D3(BJ)": 0.26, "optB88-vdW": 0.38, "rev-vdW-DF2": 0.59, "ωB97M-V": 0.34}, "agreement": "The slab's 5 methods with dispersion agree on the sign, and span 0.33 eV, or 106% of r²SCAN+rVV10's value."}], "states": [{"state": "the reaction's top", "energy_eV": 1.87, "lengths_Å": {"Si150–O164": 2.03, "Mo163–O96": 2.01, "Si150–O96": 1.96}, "height_of_its_Mo_above_the_undisturbed_layer's_highest_heavy_atom_Å": -2.3, "bonded_neighbours_Å": {"O96": "Si150 1.96, Mo163 2.01, Ta83 2.11", "Si150": "C155 1.84, C159 1.88, C151 1.90, O96 1.96, O164 2.03", "Mo163": "O165 1.67, O164 1.75, O96 2.01, Cl166 2.29, Cl167 2.38", "O164": "Mo163 1.75, Si150 2.03"}, "bader_charges_e": {"O96": -1.33, "Si150": 2.98, "Mo163": 2.56, "O164": -0.98}, "gap_eV": {"r²SCAN+rVV10": 2.16, "HSE06-D3(BJ)": 3.08}, "dipole_e_Å": 0.14}, {"state": "the products on the surface", "energy_eV": 0.31, "lengths_Å": {"Si150–O164": 1.68, "Mo163–O96": 1.82, "Si150–O96": 3.15}, "height_of_its_Mo_above_the_undisturbed_layer's_highest_heavy_atom_Å": -2.2, "bonded_neighbours_Å": {"O96": "Mo163 1.82, Ta83 2.07", "Si150": "O164 1.68, C151 1.86, C155 1.86, C159 1.86", "Mo163": "O165 1.67, O96 1.82, O164 1.85, Cl166 2.34, Cl167 2.39", "O164": "Si150 1.68, Mo163 1.85"}, "bader_charges_e": {"O96": -1.06, "Si150": 3.02, "Mo163": 2.62, "O164": -1.29}, "gap_eV": {"r²SCAN+rVV10": 2.33, "HSE06-D3(BJ)": 3.23}, "dipole_e_Å": 0.11}], "positions_Å": {"the reaction's top": "Ta83 4.13 8.59 15.08; O96 3.90 8.50 17.17; Si150 2.29 8.99 18.16; C151 1.66 9.07 19.96; C155 1.12 8.25 16.96; C159 2.65 10.80 17.88; Mo163 4.65 7.25 18.56; O164 2.93 7.18 18.84; O165 5.10 5.68 18.19; Cl166 5.14 7.69 20.76; Cl167 6.75 8.23 18.01"}}], "rates": {"celsius": [250, 400, 550], "gas_pressure_Pa": 10, "log10_collisions_with_a_site_per_second": [4.2, 4.2, 4.1], "the_whole_molecule": {"vibrations": "estimated", "entropy_of_adsorption_J_per_mol_K_at_400_C_and_1_bar": -163, "desorption": {"log10_rate_constant_per_second": {"r²SCAN+rVV10": ["at once", "at once", "at once"], "rev-vdW-DF2": ["at once", "at once", "at once"], "optB88-vdW": [12.7, "at once", "at once"], "HSE06-D3(BJ)": [12.5, "at once", "at once"], "ωB97M-V": ["at once", "at once", "at once"]}}, "log10_share_of_sites_taken_if_it_did_not_react": {"r²SCAN+rVV10": [-9.7, -10.4, -10.7], "rev-vdW-DF2": [-10.2, -10.7, -11.0], "optB88-vdW": [-8.5, -9.4, -9.9], "HSE06-D3(BJ)": [-8.3, -9.3, -9.8], "ωB97M-V": [-9.3, -10.0, -10.5], "spread": [1.9, 1.4, 1.2]}}, "reactions": [{"equation": "O–H* + MoO₂Cl₂ → O–MoO₂Cl* + HCl"}, {"equation": "O–[C₃H₉Si]* + MoO₂Cl₂ → O–MoOCl₂(O[C₃H₉Si])*, where the inhibitor's group is in square brackets", "note": "By r²SCAN+rVV10 at 400 °C its product mostly falls back, so its rate rests on the assumed further step, and would be higher if that is quicker.", "vibrations": "estimated", "over_its_transition_state_from_the_bound_molecule": {"log10_prefactor_per_second_at_400_C": 10.8, "arrhenius_activation_energy_eV_at_400_C": {"r²SCAN+rVV10": 2.2, "rev-vdW-DF2": 2.36, "optB88-vdW": 2.36, "HSE06-D3(BJ)": 2.26, "ωB97M-V": 2.22}, "log10_rate_constant_per_second": {"r²SCAN+rVV10": [-10.4, -5.6, -2.6], "rev-vdW-DF2": [-12.0, -6.9, -3.7], "optB88-vdW": [-11.9, -6.8, -3.6], "HSE06-D3(BJ)": [-10.9, -6.1, -3.0], "ωB97M-V": [-10.6, -5.8, -2.8], "spread": [1.6, 1.3, 1.1]}}, "log10_reverse_rate_constant_per_second": {"r²SCAN+rVV10": [-2.3, 1.2, 3.4], "rev-vdW-DF2": [-1.7, 1.6, 3.7], "optB88-vdW": [-1.9, 1.4, 3.6], "HSE06-D3(BJ)": [-1.9, 1.5, 3.6], "ωB97M-V": [-1.9, 1.5, 3.6], "spread": [0.6, 0.4, 0.3]}, "log10_rate_of_first_reaching_its_product_per_site_per_second": {"r²SCAN+rVV10": [-20.1, -16.0, -13.4], "rev-vdW-DF2": [-22.2, -17.6, -14.7], "optB88-vdW": [-20.3, -16.2, -13.5], "HSE06-D3(BJ)": [-19.2, -15.3, -12.8], "ωB97M-V": [-19.9, -15.9, -13.3], "spread": [3.0, 2.3, 1.9]}, "log10_rate_per_site_per_second_if_it_were_the_only_reaction": {"r²SCAN+rVV10": [-20.1, -17.2, -16.7], "rev-vdW-DF2": [-22.2, -19.3, -18.4], "optB88-vdW": [-20.3, -17.6, -17.1], "HSE06-D3(BJ)": [-19.2, -16.8, -16.4], "ωB97M-V": [-19.9, -17.4, -16.9], "spread": [3.0, 2.5, 2.0]}}]}, "notes_on_the_results": {"doubts": ["D3's coefficients for Mo switch near these structures, by a step of about 0.15 eV for each such atom, so HSE06-D3(BJ)'s values are less sure."]}}, "on_the_layer_with_one_molecule_missing": {"the_layer_alone": {"room_above_the_roomiest_site_Å": 3.9, "gap_eV": {"r²SCAN+rVV10": 3.75, "HSE06-D3(BJ)": 4.75}, "band_edges_from_the_vacuum_eV": {"r²SCAN+rVV10": {"highest_filled": -6.32, "lowest_empty": -2.57}, "HSE06-D3(BJ)": {"highest_filled": -6.97, "lowest_empty": -2.22}}, "dipole_e_Å": 0.6}, "binding": {"value": {"quantity": "adsorption energy of the whole precursor, which is negative where it binds", "eV": {"r²SCAN+rVV10": -0.81, "HSE06-D3(BJ)": -0.9, "optB88-vdW": -0.82, "rev-vdW-DF2": -0.61}, "agreement": "The slab's 4 methods with dispersion agree on the sign, and span 0.29 eV, or 36% of r²SCAN+rVV10's value."}, "held_by": "bonding of its Mo to the face's O, hydrogen bonding of its O to the face's H and hydrogen bonding of its Cl to the face's H", "shortest_distances_Å": {"its Cl to the face's H": 2.55, "its O to the face's H": 1.73, "its Mo to the face's O": 2.16}, "height_of_its_Mo_above_the_undisturbed_layer's_highest_heavy_atom_Å": -0.1, "bader_charge_of_the_bound_molecule_e": -0.14}, "reactions": [{"sort": "exchange of its Cl with the face's O–H", "equation": "O–H* + MoO₂Cl₂ → O–MoO₂Cl* + HCl"}, {"sort": "addition of the face's O–H to its oxo ligand", "equation": "O–H* + MoO₂Cl₂ → O–MoOCl₂(OH)*", "outcome": "Its products didn't keep their bonds as DFT relaxed them."}, {"sort": "an attack across the Si–O bond that anchors the inhibitor", "equation": "O–[C₃H₉Si]* + MoO₂Cl₂ → O–MoOCl₂(O[C₃H₉Si])*", "outcome": "DFT converged a saddle, which in the learned potential leads from the whole precursor to the products. On the way in between the inhibitors, the potential found no hump that lay above both its own top of the reaction and a level 1.1 eV under the gas.", "values": [{"quantity": "energy of the saddle, from the layer and the gas apart", "eV": {"r²SCAN+rVV10": 1.2, "HSE06-D3(BJ)": 1.21, "optB88-vdW": 1.07, "rev-vdW-DF2": 1.3}, "agreement": "The slab's 4 methods with dispersion agree on the sign, and span 0.23 eV, or 19% of r²SCAN+rVV10's value."}, {"quantity": "barrier, from the bound precursor to the saddle", "eV": {"r²SCAN+rVV10": 2.01, "HSE06-D3(BJ)": 2.11, "optB88-vdW": 1.89, "rev-vdW-DF2": 1.9}, "agreement": "The slab's 4 methods with dispersion span 0.22 eV, or 11% of r²SCAN+rVV10's value."}, {"quantity": "reaction energy with all the products on the surface, from the layer and the gas apart", "eV": {"r²SCAN+rVV10": -0.45, "HSE06-D3(BJ)": -0.48, "optB88-vdW": -0.46, "rev-vdW-DF2": -0.25}, "agreement": "The slab's 4 methods with dispersion agree on the sign, and span 0.23 eV, or 51% of r²SCAN+rVV10's value."}], "states": [{"state": "the reaction's top", "energy_eV": 1.2, "lengths_Å": {"Si112–O152": 1.98, "Mo151–O82": 2.16, "Si112–O82": 2.11}, "height_of_its_Mo_above_the_undisturbed_layer's_highest_heavy_atom_Å": -0.5, "bonded_neighbours_Å": {"O82": "Ta72 1.94, Si112 2.11, Mo151 2.16", "Si112": "C113 1.85, C121 1.86, C117 1.88, O152 1.98, O82 2.11", "Mo151": "O153 1.68, O152 1.75, O82 2.16, Cl154 2.27, Cl155 2.28", "O152": "Mo151 1.75, Si112 1.98"}, "bader_charges_e": {"O82": -1.29, "Si112": 2.97, "Mo151": 2.54, "O152": -1.01}, "gap_eV": {"r²SCAN+rVV10": 1.5, "HSE06-D3(BJ)": 2.41}, "dipole_e_Å": 0.3}, {"state": "the products on the surface", "energy_eV": -0.45, "lengths_Å": {"Si112–O152": 1.7, "Mo151–O82": 1.91, "Si112–O82": 3.51}, "height_of_its_Mo_above_the_undisturbed_layer's_highest_heavy_atom_Å": -0.5, "bonded_neighbours_Å": {"O82": "Ta72 1.90, Mo151 1.91", "Si112": "O152 1.70, C121 1.85, C117 1.85, C113 1.86", "Mo151": "O153 1.67, O152 1.83, O82 1.91, Cl155 2.30, Cl154 2.34", "O152": "Si112 1.70, Mo151 1.83"}, "bader_charges_e": {"O82": -1.13, "Si112": 3.02, "Mo151": 2.62, "O152": -1.24}, "gap_eV": {"r²SCAN+rVV10": 1.5, "HSE06-D3(BJ)": 2.37}, "dipole_e_Å": 0.23}]}], "rates": {"celsius": [250, 400, 550], "gas_pressure_Pa": 10, "log10_collisions_with_a_site_per_second": [4.2, 4.2, 4.1], "the_whole_molecule": {"vibrations": "estimated", "entropy_of_adsorption_J_per_mol_K_at_400_C_and_1_bar": -183, "desorption": {"log10_prefactor_per_second_at_400_C": 17.5, "arrhenius_activation_energy_eV_at_400_C": {"r²SCAN+rVV10": 0.8, "rev-vdW-DF2": 0.6, "optB88-vdW": 0.8, "HSE06-D3(BJ)": 0.89}, "log10_rate_constant_per_second": {"r²SCAN+rVV10": [9.8, 11.5, 12.6], "rev-vdW-DF2": [11.7, 13.0, "at once"], "optB88-vdW": [9.7, 11.5, 12.5], "HSE06-D3(BJ)": [8.9, 10.8, 12.0], "spread": [2.8, 2.2, null]}}, "log10_share_of_sites_taken_if_it_did_not_react": {"r²SCAN+rVV10": [-5.6, -7.4, -8.5], "rev-vdW-DF2": [-7.5, -8.9, -9.7], "optB88-vdW": [-5.5, -7.3, -8.4], "HSE06-D3(BJ)": [-4.7, -6.7, -7.9], "spread": [2.8, 2.2, 1.8]}}, "reactions": [{"equation": "O–H* + MoO₂Cl₂ → O–MoO₂Cl* + HCl"}, {"equation": "O–[C₃H₉Si]* + MoO₂Cl₂ → O–MoOCl₂(O[C₃H₉Si])*, where the inhibitor's group is in square brackets", "note": "By r²SCAN+rVV10 at 400 °C its product mostly falls back, so its rate rests on the assumed further step, and would be higher if that is quicker.", "vibrations": "estimated", "over_its_transition_state_from_the_bound_molecule": {"log10_prefactor_per_second_at_400_C": 13.2, "log10_rate_constant_per_second": {"r²SCAN+rVV10": [-6.7, -2.2, 0.6], "rev-vdW-DF2": [-5.7, -1.5, 1.2], "optB88-vdW": [-5.5, -1.4, 1.3], "HSE06-D3(BJ)": [-7.6, -3.0, 0.0], "spread": [2.1, 1.6, 1.3]}}, "log10_rate_per_site_per_second_if_it_were_the_only_reaction": {"r²SCAN+rVV10": [-12.2, -10.2, -10.7], "rev-vdW-DF2": [-13.2, -11.6, -11.9], "optB88-vdW": [-11.0, -10.0, -10.6], "HSE06-D3(BJ)": [-12.3, -10.1, -10.5], "spread": [2.2, 1.6, 1.4]}}]}}, "run_times": ["annealing of the layer with the learned potential PET-MAD and D3(BJ), 2 runs (150 to 162 atoms): 467 to 491 s each on 16 vCPUs (AMD EPYC, Intel Xeon).", "search for the precursor's poses on the layer with the learned potential PET-MAD and D3(BJ), 2 runs (155 to 167 atoms): 1,065 to 1,159 s each on 16 vCPUs (AMD EPYC).", "search for the precursor's reaction in the layer with the learned potential PET-MAD and D3(BJ), 6 runs (155 to 167 atoms): 2,430 to 4,938 s each on 16 vCPUs (AMD EPYC, Intel Xeon).", "r²SCAN+rVV10 relaxation of a molecule in the DFT code, with the learned potential PET-MAD choosing the steps, 2 runs (2 to 5 atoms): 15 to 22 s each on 8 vCPUs (AMD EPYC).", "r²SCAN+rVV10 single point of a molecule in the DFT code, with a search for lower electronic states, 2 runs (2 to 5 atoms): 16 to 33 s each on 8 vCPUs (AMD EPYC).", "r²SCAN+rVV10 relaxation, with the learned potential PET-MAD choosing the steps, 20 runs (150 to 167 atoms): 44 to 310 s each on 16 vCPUs (AMD EPYC, Intel Xeon).", "anneals by molecular dynamics, and relaxations with a learned potential, and not DFT, 12 runs (155 to 167 atoms): 43 to 154 s each on one shared H100.", "r²SCAN+rVV10 single point, with a search for lower electronic states, 19 runs (150 to 167 atoms): 156 to 409 s each on 16 vCPUs (AMD EPYC, Intel Xeon).", "r²SCAN+rVV10 held relaxation, with the learned potential PET-MAD choosing the steps, 3 runs (167 atoms): 82 to 166 s each on 16 vCPUs (AMD EPYC).", "r²SCAN+rVV10 search for a saddle in the DFT code, with the learned potential PET-MAD choosing the steps, 6 runs (155 to 167 atoms): 147 to 1,500 s each on 16 vCPUs (AMD EPYC).", "rev-vdW-DF2 single point, with a search for lower electronic states, 3 runs (150 to 162 atoms): 68 to 104 s each on 16 vCPUs (AMD EPYC).", "optB88-vdW single point, with a search for lower electronic states, 3 runs (150 to 162 atoms): 71 to 95 s each on 16 vCPUs (AMD EPYC).", "HSE06-D3(BJ) single point, with a search for lower electronic states, 3 runs (150 to 162 atoms): 18 to 22 s each on one H200.", "ωB97M-V single point, with a search for lower electronic states (162 atoms): 50 s on one H200.", "rev-vdW-DF2 single point of a molecule in the DFT code, with a search for lower electronic states, 2 runs (2 to 5 atoms): 15 to 16 s each on 8 vCPUs (AMD EPYC).", "optB88-vdW single point of a molecule in the DFT code, with a search for lower electronic states, 2 runs (2 to 5 atoms): 11 to 15 s each on 8 vCPUs (AMD EPYC).", "HSE06-D3(BJ) single point of a molecule in the DFT code, with a search for lower electronic states, 2 runs (2 to 5 atoms): 14 to 23 s each on 8 vCPUs (AMD EPYC).", "ωB97M-V single point of a molecule in the DFT code, with a search for lower electronic states, 2 runs (2 to 5 atoms): 35 to 38 s each on 8 vCPUs (AMD EPYC).", "rev-vdW-DF2 single points on 8 structures in the DFT code, with a search for lower electronic states, 2 runs (155 to 167 atoms): 549 to 799 s each on 16 vCPUs (AMD EPYC).", "optB88-vdW single points on 8 structures in the DFT code, with a search for lower electronic states, 2 runs (155 to 167 atoms): 898 to 1,178 s each on 16 vCPUs (AMD EPYC, Intel Xeon).", "HSE06-D3(BJ) single points on 8 structures in the DFT code, with a search for lower electronic states, 2 runs (155 to 167 atoms): 152 to 153 s each on one H200.", "ωB97M-V single points on 8 structures in the DFT code, with a search for lower electronic states (167 atoms): 395 s on one H200.", "r²SCAN+rVV10 force constants by finite differences in the DFT code, 2 runs (150 to 155 atoms): 391 to 562 s each on 16 vCPUs (AMD EPYC, Intel Xeon).", "r²SCAN+rVV10 force constants by finite differences in the DFT code (5 atoms): 143 s on 8 vCPUs (AMD EPYC)."]}